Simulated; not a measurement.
{"formula": "PdPt3Au", "space_group": "C2/m", "property": "plasma frequency and Fermi velocity", "method": {"name": "r²SCAN", "program": "The DFT code and BoltzTraP2 26.3.1", "known_error": "In our tests on 28 metals, its plasma frequencies missed the measured ones by 13% in the median and were mostly too high, most of all in the magnets Fe and FeSn, at 1.7 and 2.6 times the measured."}, "notes": ["BoltzTraP2 interpolated the bands from 8386 irreducible k-points. The sums over the Fermi surface are at 300 K, without spin–orbit coupling. The plasma frequency is Drude's, unscreened. All electrons are taken to have one mean free path λ, which isn't calculated. Correlations that make electrons heavier are left out."], "caution": "Some of these results are doubtful; see the notes after them.", "values": {"plasma_frequency_eV": 5.03, "rms_fermi_velocity_1e5_m_per_s": 3.78, "resistivity_times_mean_free_path_1e-16_ohm_m2": 8.41, "lowest_plasma_frequency_eV": 3.44, "highest_plasma_frequency_eV": 6.13, "resistivity_times_mean_free_path_along_best_axis_1e-16_ohm_m2": 5.99, "resistivity_times_mean_free_path_along_worst_axis_1e-16_ohm_m2": 15.2}, "structure": {"cell": {"a": 12.674, "b": 4.762, "c": 5.527, "beta": 108.85}, "sites": [["Pd", "4i", 0.0998, 0, 0.4558], ["Pt", "4i", 0.1004, 0, 0.9577], ["Pt", "4i", 0.2954, 0, 0.3459], ["Pt", "4i", 0.2964, 0, 0.846], ["Au", "4i", 0.4999, 0, 0.2515]], "relaxed_in": "r²SCAN", "starting_structure": "a calculated one from the Alexandria database"}, "ground_state": {"method": "r²SCAN", "program": "dft", "energy_above_hull_meV_per_atom": 79, "magnetic_order": "none"}, "notes_on_the_results": {"notes": ["The plasma frequency is 6.13 eV at 2° from c, 5.14 at 2° from the normal to the bc plane and 3.44 along b, with a root mean square of 5.03. On their own k-mesh, these sums have 1.07 states per eV and atom at the Fermi level.", "The resistivity times λ is 5.99 × 10⁻¹⁶ Ω m² at 2° from c, 8.05 at 2° from the normal to the bc plane and 15.2 along b, with a harmonic mean of 8.41.", "These figures aren't quite converged: between the two densest k-meshes that were used, the lowest, the middle and the highest plasma frequency differ by 0.06, 0.20 and 0.23 eV, and their root mean square by 3%."]}, "run_times": {"this_property": ["r²SCAN single point with band energies, 22 runs (10 atoms, 315 k-points): from 12 s (bands at 368 k-points) to 51 s (bands at 838 k-points) on 16 vCPUs, summing to 9.4 min.", "BoltzTraP2, band interpolation and Boltzmann transport, 4 runs (10 atoms, 11 bands): from 8 s (139 irreducible k-points) to 63 s (2,806 irreducible k-points) on 4 vCPUs (AMD EPYC), summing to 97 s.", "BoltzTraP2, band interpolation and Boltzmann transport (10 atoms, 11 bands, 8,386 irreducible k-points): 3.0 min on 32 vCPUs (Intel Xeon).", "Together these used 4.2 vCPU-hours."]}}